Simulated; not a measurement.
{"formula": "MgFeRhO4", "space_group": "P4_122", "property": "refractive index and optical absorption", "method": {"name": "r²SCAN+U by independent particles, moved to HSE06's gap, without excitons, local fields, phonons or spin–orbit coupling", "program": "dft", "known_error": "We have no test on magnets, and in our tests on 54 other crystals with direct gaps over 1.2 eV, it missed the refractive index measured below the gap by 3% on average."}, "notes": ["In a magnet one shift for all transitions is crude, and those within an ion's own shell, which colour many such crystals, are missing.", "The onsets share the error of HSE06's gap. In our tests on 44 magnetic insulators of 3d metals, HSE06 missed the measured gap, mostly an edge of absorption, by 0.7 eV on average, and was usually too wide.", "The remaining notes are on the crystal's structure and ground state.", "In our tests on oxides, the gap in r²SCAN with a U missed measured ones by 0.5 eV on average, and was about as often too wide as too narrow.", "r²SCAN+U can choose the wrong magnetic order, or give one to a crystal that really has none."], "structure": {"cell": {"a": 5.995, "c": 8.524}, "sites": [["Mg", "4c", 0.2539, 0.2539, 0.375], ["Fe", "4a", 0, 0.2465, 0], ["Rh", "4b", 0.5, 0.2437, 0], ["O", "8d", 0.0126, 0.2464, 0.7612], ["O", "8d", 0.249, 0.4767, 0.99]], "relaxed_in": "r²SCAN+U (U = 2.5 eV on Fe)", "starting_structure": "a calculated one from the Open Quantum Materials Database"}, "values": {"refractive_index_at_long_wavelengths": 2.22, "electronic_permittivity": 4.93, "refractive_index_at_589_nm": 2.34, "refractive_index_at_589_nm_by_polarisation": {"across c": 2.34, "along c": 2.35}, "birefringence_at_long_wavelengths": 0.008, "birefringence_at_589_nm": 0.013, "abbe_number": 10, "onset_of_direct_absorption_at_1_per_μm_eV": 2.81, "onset_above_band_gap_eV": 0.06, "onset_of_direct_absorption_at_10_per_μm_eV": 3.06, "direct_absorption_at_589_nm_per_μm": 0, "efficiency_of_an_ideal_solar_cell_0.5_μm_thick_by_direct_absorption_percent": 6.9}, "ground_state": {"method": "r²SCAN+U", "program": "dft", "energy_above_hull_meV_per_atom": 6, "magnetic_order": "antiferromagnetic"}, "notes_on_the_results": {"notes": ["Every transition is moved up by 1.24 eV, which makes the least direct gap 2.77 eV, as in HSE06. The band gap in HSE06 is 2.75 eV, and without phonons nothing is absorbed between the two.", "The transition across r²SCAN+U's least direct gap is weak: its Kane energy 2|p|²/m is 0.02 eV, as a mean over polarisations (0.00 across c and 0.07 along c). The first transition at that point whose mean Kane energy is 1 eV or more lies 3.00 eV higher.", "Some polarisation reaches 1 per μm at 2.77 eV, and at 2.87 eV all of them do, a spread of 0.10 eV. By axis, it is first reached at 2.87 eV across c and 2.77 eV along c.", "Up to 10 eV, the mean ε₂, smoothed by 0.1 eV, has peaks of 2.9 at 3.6 eV, 3.2 at 4.5 eV and 10 at 7.0 eV.", "Sunlight (AM1.5G) offers 3.6 mA/cm² above the band gap of 2.75 eV, of which a film 500 nm thick on a mirror, with no reflection at its front, absorbs 3.1. With only the radiative loss of a perfect absorber with that gap, a film's efficiency would be 6.9%."]}, "run_times": {"this_property": ["HSE06 single point with band energies (56 atoms, 8 k-points, bands at 3 k-points, spin-polarised): 66 s on 32 vCPUs (AMD EPYC).", "r²SCAN+U single point with independent-particle optics (56 atoms, 96 k-points, 48-point k-mesh for the optics, 491 bands, k·p interpolation between the k-points, spin-polarised): 4.6 min on 16 vCPUs (Intel Xeon).", "r²SCAN+U single point with independent-particle optics (56 atoms, 96 k-points, 1 k-point for the optics, 154 empty bands, spin-polarised): 2.4 min on 16 vCPUs (AMD EPYC).", "Together these used 2.4 vCPU-hours."]}}